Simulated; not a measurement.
{"formula": "ThO2", "space_group": "Fm-3m", "property": "relaxed structure and ground state", "method": {"name": "PBEsol", "program": "VASP 6.6.1", "in_general": "The crystal is relaxed with density functional theory in VASP, a plane-wave PAW code, using PBEsol, a GGA functional, with spin. DFT starts from a learned potential's guess (PET-MAD or PET-OMat) where that lies near the starting structure, and from the starting structure too where the guess goes far. A few collinear magnetic orders are tried wherever a moment survives, and the relaxation keeps the starting symmetry unless such an order lowers it. All this is at 0 K, for perfectly ordered crystals, without zero-point energy, spin–orbit coupling, a Hubbard U or long-range dispersion forces. VASP gives the energies, forces and stresses, and our own optimiser moves the atoms and the cell, with the stress corrected for the finite cutoff."}, "notes": ["Thorium has no stable isotope, so this crystal is radioactive."], "values": {"volume_Å3_per_atom": 14.34, "density_g_per_cm3": 10.19, "formation_energy_eV_per_atom": -3.964, "band_gap_eV": 4.43, "least_direct_gap_eV": 4.5, "magnetic_order": "none"}, "structure": {"cell": {"a": 5.563}, "sites": [["Th", "4a", 0, 0, 0], ["O", "8c", 0.25, 0.25, 0.25]], "relaxed_in": "PBEsol", "starting_structure": "a measured one from the Crystallography Open Database", "before_relaxation": {"space_group": "Fm-3m", "cell": {"a": 5.592}, "sites": [["Th", "4a", 0, 0, 0], ["O", "8c", 0.25, 0.25, 0.25]]}}, "measured": ["Measured at an unlisted temperature: a = 5.592 Å (Hund and Dürrwächter, Zeitschrift für anorganische und allgemeine Chemie 265, 67, 1951; COD 1541590). The relaxed volume is 1.6% smaller."], "notes_on_the_results": {"notes": ["Relaxed ThO₂: space group Fm-3m, 3 atoms in the primitive cell, 14.34 Å³ per atom, 10.19 g/cm³", "Neighbours: Th has 8 O at 2.41 Å [ThO₈ cube]. O has 4 Th at 2.41 Å. The shortest Th–Th distance is 3.93 Å.", "Formation energy: −3.964 eV per atom, from fcc Th (space group Fm-3m) and O₂ molecules.", "Magnetism: no moments survive from a start with parallel spins.", "Band gap (PBEsol): 4.43 eV, indirect, from a point near k = (0.53, 0.53, 0) to a point near k = (0.66, 0.66, 0). At their nearest, the two edges' k-points lie 0.21 Å⁻¹ apart. The least direct gap is 4.50 eV, at a point near k = (0.6, 0.6, 0). Here k is in the reciprocal axes of the conventional cell."]}, "run_times": {"this_calculation": ["VASP, PBEsol single point, 2 runs (3 atoms): 10 s (432 k-points) and 12 s (5×5×5 k-mesh, spin-polarised, light settings) on 16 vCPUs.", "The learned potential PET-OMat, finite-difference Hessian to precondition DFT's relaxation (3 atoms): 10 s on 4 vCPUs (AMD EPYC).", "VASP, PBEsol relaxation (3 atoms, 5×5×5 k-mesh, 3 steps): 15 s on 16 vCPUs (AMD EPYC).", "VASP, PBEsol single point with band energies (3 atoms, 6×6×6 k-mesh, bands at 120 k-points): 21 s on 16 vCPUs (AMD EPYC).", "Together these used 16 vCPU-minutes."]}}